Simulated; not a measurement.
{"formula": "Ca3Rh4Ga2", "space_group": "C2/m", "property": "orbital make-up of the electronic states", "method": {"name": "r²SCAN, with Löwdin's projections of the states", "program": "our DFT code", "known_error": "In our tests on 61 crystals, our DFT code and VASP agreed within 0.05 eV on a centre and 1 point on a share nine times in ten, but another choice of orbitals often changes a share by 10 to 60% of itself, and typically moves a centre by 0.1 eV, or by 0.3 for an early metal's d and 0.7 for a metal's p."}, "notes": ["Our DFT code projects the states on free atoms' orbitals, made orthogonal by Löwdin's method, and our own script averages over energy, so counts and shares are approximate.", "A shell's centre is the mean energy of the middle 80% of its filled states, over all its element's atoms, and its marks are the means around their 10% and 90% points. Its count includes its share of the bonds, so a formally empty shell has one too.", "Energies are from the Fermi level, and states are counted down to −12 eV, or −17 for Ga 4s and Ga 4p. A shell may have gaps between its marks, so its centre is a mean and needn't be a level. Weight in a distant band can pull a mark far out, and the centre too.", "Densities of states are of both spins, and are converged to about 5%, except beside narrow peaks and in dips. Those at the Fermi level are averaged over about 0.1 eV, so beside a steep edge they take in its tail.", "The rest of the states lies in shells that aren't named, such as most elements' outer s, or in no orbital, as between the atoms. Most metals' empty p shells aren't projected on, so their neighbours' counts and shares take in part of that weight.", "The empty d shell of Ca is projected on for the shares, and not for the counts.", "The d shell of Ca is wide enough to take in part of the neighbours' states, so its weight at the Fermi level can be too high."], "structure": {"cell": {"a": 10.465, "b": 4.106, "c": 8.576, "beta": 98.79}, "sites": [["Ca", "2a", 0, 0, 0], ["Ca", "4i", 0.3713, 0, 0.6236], ["Rh", "4i", 0.0819, 0, 0.6298], ["Rh", "4i", 0.2609, 0, 0.9131], ["Ga", "4i", 0.3294, 0, 0.2253]], "relaxed_in": "r²SCAN", "starting_structure": "a calculated one from the Alexandria database"}, "values": {"filled_shells": {"Rh 4d": {"electrons_per_atom": 8.6, "centre_eV": -2.13, "lower_mark_eV": -3.7, "upper_mark_eV": -0.6}, "Ga 4s": {"electrons_per_atom": 1.3, "centre_eV": -6.74, "lower_mark_eV": -7.7, "upper_mark_eV": -2.3}, "Ga 4p": {"electrons_per_atom": 2.3, "centre_eV": -2.86, "lower_mark_eV": -4.3, "upper_mark_eV": -0.7}}, "states_at_the_fermi_level_per_eV_per_atom": 0.43, "mean_states_per_eV_per_atom_in_ranges_from_the_fermi_level": {"−1.5 to 0 eV": 0.94, "−0.3 to 0 eV": 0.55, "0 to 0.3 eV": 0.45, "0 to 1.5 eV": 0.48}, "shares_at_the_fermi_level_percent": {"Rh 4d": 59, "Ga 4p": 18, "Ca 3d": 10, "Ga 4s": 2, "the rest": 12}, "states_at_the_fermi_level_per_eV_per_atom_of_its_element": {"Ca 3d": 0.12, "Rh 4d": 0.58, "Ga 4s": 0.042, "Ga 4p": 0.34}}, "ground_state": {"method": "r²SCAN", "program": "our DFT code", "energy_above_hull_meV_per_atom": 79, "magnetic_order": "none"}, "notes_on_the_results": {"notes": ["Within 1.5 eV of the Fermi level the density of states, per eV and atom and averaged over about 0.1 eV, is highest (1.44) at the lower end of that range. Within 1.5 eV of the Fermi level it is lowest (0.43) at +0.10 eV."]}, "run_times": {"this_property": ["Our DFT code, r²SCAN single point with density of states, 2 runs (9 atoms, 405 k-points, 2,312-point k-mesh for the density of states): 42 to 46 s each on 16 vCPUs (AMD EPYC).", "Of these, the runs added for the analysis of the shells (methods run: r²SCAN) used 11 vCPU-minutes.", "Of these, the runs added for the analysis of the Fermi level (methods run: r²SCAN) used 12 vCPU-minutes.", "A calculation may also rest on runs that weren't added for it."]}}